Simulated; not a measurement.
{"formula": "TlSrScCl6", "space_group": "P-31c", "property": "effective masses", "method": {"name": "r²SCAN+rVV10 without spin–orbit coupling or phonons, as the bare bands' conductivity masses, averaged over each edge's carriers at 300 K", "program": "The DFT code and BoltzTraP2 26.3.1"}, "notes": ["A carrier's mass is the harmonic mean over directions.", "The distance to the next band is the least at one k-point, among the states within 0.1 eV of the edge.", "Spin–orbit coupling on its heavy atoms can change the masses markedly.", "The remaining notes are on the crystal's structure and ground state.", "The gap of a halide in r²SCAN+rVV10 is typically 25 to 35% too narrow, by our tests."], "caution": "Some of these results are doubtful; see the notes after them.", "structure": {"cell": {"a": 7.148, "c": 12.515}, "sites": [["Tl", "2b", 0, 0, 0], ["Sr", "2c", "1/3", "2/3", 0.25], ["Sc", "2d", "2/3", "1/3", 0.25], ["Cl", "12i", 0.0405, 0.392, 0.634]], "relaxed_in": "r²SCAN+rVV10", "starting_structure": "a calculated one from the Alexandria database"}, "values": {"electron_mass_mₑ": 3.5, "electron_masses_by_direction_mₑ": {"in the ab plane": 4.0, "along c": 2.8}, "electron_density_of_states_mass_mₑ": 5.3, "effective_density_of_conduction_states_at_300_K_per_cm3": 3.1e+20, "conduction_bottom_at": "M", "distance_to_the_next_conduction_band_eV": 0.01, "hole_mass_mₑ": 0.88, "hole_masses_by_direction_mₑ": {"in the ab plane": 0.86, "along c": 0.94}, "hole_density_of_states_mass_mₑ": 0.85, "effective_density_of_valence_states_at_300_K_per_cm3": 2e+19, "valence_top_at": "Γ", "distance_to_the_next_valence_band_eV": 0.38}, "ground_state": {"method": "r²SCAN+rVV10", "program": "dft", "energy_above_hull_meV_per_atom": 49, "magnetic_order": "none"}, "notes_on_the_results": {"on_the_method": {"known_error": "We have no test on bands as narrow as its electrons', whose masses depend strongly on the functional, and whose real carriers often hop as small polarons, while in our tests the holes' masses of nine semiconductors were 13% off HSE06's."}}, "run_times": {"this_property": ["r²SCAN+rVV10 single point with band energies, 6 runs (18 atoms, 32 k-points): from 13 s (bands at 20 k-points) to 61 s (bands at 320 k-points) on 16 vCPUs (Intel Xeon), summing to 2.8 min.", "BoltzTraP2, band interpolation and Boltzmann transport (18 atoms, 8 bands, 203 irreducible k-points): 16 s on 4 vCPUs (AMD EPYC).", "Together these used 46 vCPU-minutes."]}}